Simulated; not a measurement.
{"formula": "LiTl2U2S6", "space_group": "C2/m", "property": "altermagnetism and spin splitting", "method": {"name": "r²SCAN+rVV10", "program": "dft", "known_error": "Its classing of a given order agreed with a second analysis for all 137 antiferromagnets in our tests, so it is as sure as the calculated order and structure."}, "notes": ["The values leave out spin–orbit coupling.", "The remaining notes are on the crystal's structure and ground state.", "A partly filled 5f shell has several states in r²SCAN, and a calculation can end in one that is up to 0.1 eV per atom above the lowest, with another gap and another ranking of the magnetic orders.", "The moments on uranium are the spins alone, without the orbital moment, which opposes the spin and is usually as large or larger. The real moments on uranium, and their order, may be quite different, or they may vanish.", "r²SCAN puts the filled 5f levels of uranium too high and the empty ones too low, which can close a gap.", "The ground state's two gaps alone don't show whether spin–orbit coupling has inverted the bands.", "r²SCAN+rVV10 can give a metal moments that are too large, or that the real one lacks, and can choose the wrong order."], "caution": "The crystal's structure or ground state is in some doubt; see the notes after the results.", "structure": {"cell": {"a": 6.824, "b": 11.919, "c": 7.674, "beta": 105.81}, "sites": [["Li", "2a", 0, 0, 0], ["Tl", "4h", 0, 0.1575, 0.5], ["U", "4g", 0, 0.334, 0], ["S", "4i", 0.28, 0, 0.8128], ["S", "8j", 0.2358, 0.1783, 0.1984]], "relaxed_in": "r²SCAN+rVV10", "starting_structure": "a calculated one from the Alexandria database"}, "values": {"is_altermagnet": false, "largest_spin_moment_within_a_sphere_μB": 1.56}, "ground_state": {"method": "r²SCAN+rVV10", "program": "dft", "energy_above_hull_meV_per_atom": 18, "magnetic_order": "antiferromagnetic", "kind_of_order_is_decided_in_this_method": false}, "notes_on_the_results": {"notes": ["In the calculated order, spins are parallel out to 6.87 Å, and opposed in all of the U–U pairs at 7.67 Å and in all at 7.76 Å. The real crystal's pattern can be another.", "It isn't an altermagnet, since a translation takes one spin's atoms to the other's, which makes the two spins' bands the same at every k-point. None of the orders that were searched is one.", "The remaining notes are on the crystal's structure and ground state.", "The magnetic order is undecided, since the lowest states are too close to rank with confidence.", "The ground state's bands, in r²SCAN+rVV10, touch or overlap only slightly, and that functional can close a real gap."]}}